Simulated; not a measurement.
{"property": "adsorption energy", "adsorbate": "HfCp(NMe2)3", "adsorbate_name": "(cyclopentadienyl)tris(dimethylamido)hafnium", "adsorbate_formula": "C11H23HfN3", "surface": "bare cubic TaN(100), distorted", "series": ["Adsorption of compounds of Hf on bare cubic TaN(100), distorted, changing the ligands", "Adsorption of HfCp(NMe2)3 on the bare (100) faces of cubic nitrides and carbides, changing the compound"], "definition": "The energy of the slab with one adsorbate, less those of the relaxed clean slab and the free adsorbate, so that a negative one means binding. It has no zero-point, thermal or spin–orbit term.", "method": "Plane-wave PAW DFT, with a dipole correction and Gaussian smearing of 0.2 eV, extrapolated to none. r²SCAN+rVV10 relaxed the slabs at a cutoff of 570 eV with a Γ-centred 3×3 mesh. rev-vdW-DF2 and vdW-DF2 each relaxed the lowest structure and its references again, with no search of its own (so a looser form may be lower in it) and with the slab scaled to its own lattice, at 510 eV (570 for vdW-DF2). The free adsorbate is in a box, at Γ with 0.01 eV of smearing, relaxed from a conformer that the learned potential OrbMol chose. The DFT code's cutoffs are the middle of a smooth edge, and its single points have its search for lower electronic states. The slab's runs have no spin.", "slab": "The slab was cut from the bulk crystal, with 3 atomic layers. The lowest is held at the bulk's places. The best arrangements from annealing with the learned potential PET-MAD-S were at most 0.01 eV lower in DFT. Its cell has 48 Ta and 48 N, and one adsorbate on one side, which is 0.65 per nm².", "search": "The learned potential PET-MAD with D3 and another learned potential proposed poses from 240 starts and 48 further moves. DFT took a few steps in 11 trials, and went on to relax 2. The search was for the whole molecule, and didn't look for its reactions, whose products may lie much lower. A further search with PET-MAD, from 80 more starts, let the molecule's ligands slip on its metal, and DFT's trials include its best whole poses. Starts were put in contact, so a barrier may lie between the gas and a structure here.", "known_errors": "Against 5 measured energies of small molecules on RuO₂, IrO₂ and TiN, r²SCAN+rVV10 failed our check. It missed them by 0.47 eV on average (41% of their mean), mostly binding too strongly. The other methods' errors in the energies were 31% in rev-vdW-DF2, 17% in vdW-DF2 and 36% in RPBE. None of those adsorbates had Hf. Against the RPA on its own structures, on Cu, Ru, Mo and TiN, r²SCAN+rVV10 bound molecules more strongly by 0.42 eV on average (44%, in 38 cases), and atoms and radicals by 0.45 eV (12%, in 17). rev-vdW-DF2 did so by 21% and 13%. In 70 random cases, two searches that were at least as thorough as this one differed by over 0.05 eV in five (by up to 1.2 eV, or about 50%), and in a sixth only one of them found a minimum with the molecule whole. So a lower structure is missed in a few per cent or more. In 25 cases, 1.3 to 2 times the area moved the energy by 0.02 eV on average (1%), and 0.19 at most. On ten metallic faces two more held layers moved CO's and O's energies by 0.06 eV on average (2%), and by 0.13 at most. ", "notes": ["Real cubic TaN has vacancies. This perfect, thin slab distorts, which lifts one top N in four and lowers the energy by about 0.17 eV for each top Ta. That pattern is this cell's, not a measured one, and an adsorbate can change it.", "The energies here count from a higher, metastable form."], "adsorption_energy_eV": {"r²SCAN+rVV10": -3.74, "rev-vdW-DF2": -2.95, "vdW-DF2": null}, "why_null": {"vdW-DF2": "The slab doesn't keep its form in that functional, where atoms of the clean one moved by up to 1.6 Å."}, "agreement": "The 2 functionals agree on the sign. They span 0.79 eV, or 21% of r²SCAN+rVV10's value.", "in_r²SCAN+rVV10": {"geometry": {"about": "A bond here is a distance within 0.4 Å of the sum of two covalent radii, or 0.3 Å with H.", "binding": "Its Hf is bonded to 1 N of the surface; 3 of its N are each bonded to 1 Ta of the surface. Within the slab 2 Ta–N bonds opened.", "bonds_to_the_surface": {"adsorbate Hf (which had bonds to 5 C and 3 N) to surface N (which had bonds to 5 Ta)": {"ang": [2.06], "bond_index_ICOBI": [0.84]}, "adsorbate N (which had bonds to 2 C and 1 Hf) to surface Ta (which had 5 N among its neighbours)": {"ang": [2.21, 2.21, 2.26], "bond_index_ICOBI": [0.53, 0.53, 0.48]}}, "height_of_its_lowest_N_over_the_outermost_N_ang": 1.89, "its_most_changed_bonds_free_and_adsorbed_ang": {"Hf–N": [[2.036, 2.396], [2.047, 2.387], [2.042, 2.234]], "Hf–C": [[2.554, 2.702], [2.559, 2.704], [2.535, 2.646], [2.537, 2.639]], "C–N": [[1.447, 1.471], [1.445, 1.468], [1.447, 1.468], [1.447, 1.468]]}, "largest_move_in_the_slab_but_for_H_ang": {"N": 1.34}, "shortest_distance_to_its_periodic_images_ang": 4.75}, "parts_of_the_energy_eV": {"straining_the_slab": 2.61, "straining_the_adsorbate": 3.85, "between_its_periodic_images_without_the_slab": -0.01, "joining_the_two_in_those_shapes": -10.19}, "rVV10's_term_within_the_whole_eV": -1.36, "bader_charges_e": {"net_on_the_adsorbate's_atoms": -0.31, "at_its_closest_bonds_before_and_after": {"adsorbate Hf (which had bonds to 5 C and 3 N)": [2.35, 2.24], "surface N (which had bonds to 5 Ta)": [-1.76, -1.57], "adsorbate N (which had bonds to 2 C and 1 Hf)": [-1.25, -1.24], "surface Ta (which had 5 N among its neighbours)": [1.81, 1.76]}}, "dipole_of_the_free_adsorbate_debye": 0.21, "work_function_clean_and_covered_eV": [3.35, 2.93], "d_band_centre_of_the_clean_site_from_the_fermi_level_eV": {"Ta": 0.54}, "other_relaxed_structures": [{"binding": "Its Hf is bonded to 1 N of the surface; 3 of its N are each bonded to 1 Ta of the surface. Within the slab 1 Ta–N bond opened.", "closest_bonds": ["adsorbate Hf (which had bonds to 5 C and 3 N) to surface N (which had bonds to 5 Ta), 2.09 Å", "adsorbate N (which had bonds to 2 C and 1 Hf) to surface Ta (which had 5 N among its neighbours), 2.33 Å"], "energy_from_the_same_zero_eV": -3.71}], "structure": {"about": "In Å, from the slab's nearest atom, with z along the outward normal.", "cell_ang": [[12.409, 0.0, 0.0], [0.0, 12.409, 0.0], [0.0, 0.0, 29.0]], "adsorbate": ["Hf -1.02 -1.04 1.45", "C -2.17 -1.26 3.89", "C -1.13 -2.22 3.88", "C 0.09 -1.53 3.80", "C -0.18 -0.15 3.72", "C -1.58 0.01 3.81", "H -3.23 -1.45 3.99", "H -1.24 -3.29 3.98", "H 1.06 -1.99 3.85", "H 0.56 0.65 3.69", "H -2.11 0.95 3.85", "C -2.33 -3.91 1.43", "N -2.60 -2.54 0.97", "C -3.99 -2.28 1.37", "H -2.59 -4.03 2.49", "H -2.96 -4.63 0.88", "H -1.29 -4.18 1.30", "H -4.28 -1.25 1.16", "H -4.67 -2.97 0.84", "H -4.15 -2.47 2.43", "C 2.20 -1.49 1.55", "N 1.02 -2.23 1.11", "C 1.22 -3.61 1.56", "H 2.12 -0.43 1.32", "H 2.38 -1.61 2.62", "H 3.12 -1.87 1.05", "H 1.12 -3.70 2.65", "H 0.50 -4.29 1.11", "H 2.22 -3.96 1.29", "C -1.50 2.17 1.59", "N -2.24 0.99 1.11", "C -3.63 1.20 1.56", "H -1.87 3.09 1.11", "H -1.63 2.32 2.67", "H -0.43 2.08 1.37", "H -3.74 1.03 2.63", "H -4.32 0.52 1.05", "H -3.96 2.22 1.34"], "nearest_atoms_of_the_slab": ["N 0.00 0.00 0.00", "Ta -1.97 0.73 -1.07", "Ta 0.71 -1.98 -1.07", "Ta -2.15 -2.19 -1.21", "Ta -5.40 -2.13 -1.38", "N -3.79 -3.79 -1.34", "N -3.75 -0.63 -1.22", "Ta -2.06 -5.41 -1.38", "N -0.61 -3.78 -1.16", "N -0.57 2.54 -1.19", "N 2.56 -0.58 -1.24", "N 2.46 -3.72 -1.32", "Ta 4.16 -2.05 -1.37", "N -3.70 2.46 -1.29", "Ta -5.35 0.84 -1.38", "Ta -2.03 4.13 -1.38", "Ta 0.85 -5.36 -1.39", "N -6.86 -3.75 -1.07", "N -3.70 -6.84 -1.14", "N -6.78 -0.63 -0.64", "Ta 0.98 0.97 -1.34", "N -0.61 -6.82 -0.65", "Ta -5.39 -5.39 -1.36", "Ta -5.36 4.10 -1.35", "Ta 4.16 -5.40 -1.35", "Ta 4.24 0.83 -1.35", "N 2.51 -6.80 -1.07", "Ta 0.87 4.20 -1.37", "Ta -0.62 -0.58 -3.28"]}}, "as_the_other_functionals_relaxed_it": {"rev-vdW-DF2": {"lattice_longer_by_percent": 0.4, "bond_from_its_Hf_to_N_ang": 2.06}}, "orbital_levels_from_the_vacuum_eV": {"about": "An empty level within 1.2 eV of the vacuum is left out.", "r²SCAN+rVV10": {"free_adsorbate": {"highest_filled": -4.55}}}, "runs_below": "They are those on the slab with its adsorbate, and any that ran out of memory. The references' had like inputs, and are left out with their warnings. The first steps were stopped after six on purpose, which the DFT code can call a failure.", "run_times": ["run in the DFT code that needed more memory, 5 runs: 83 to 242 s each on 8 vCPUs (AMD EPYC).", "relaxations with a learned potential, and not DFT (134 atoms): 58 s on one shared H100.", "search for poses with the learned potential PET-MAD-S 1.6.0 and D3, 2 runs (134 atoms): 1,962 to 2,016 s each on 16 vCPUs (AMD EPYC, Intel Xeon).", "r²SCAN+rVV10 first steps from several poses in the DFT code, 3 runs (134 atoms): 2,541 to 11,455 s each on 16 vCPUs (AMD EPYC, Intel Xeon).", "r²SCAN+rVV10 relaxation, 2 runs (134 atoms): 1,642 to 1,651 s each on 16 vCPUs (AMD EPYC).", "run in the DFT code that needed more memory, 2 runs: 624 to 858 s each on 16 vCPUs (AMD EPYC).", "r²SCAN+rVV10 single point (134 atoms): 637 s on 32 vCPUs (AMD EPYC).", "r²SCAN+rVV10 single point (134 atoms): 593 s on 16 vCPUs (AMD EPYC).", "rev-vdW-DF2 relaxation (134 atoms): 1,881 s on 16 vCPUs (AMD EPYC).", "rev-vdW-DF2 single point (134 atoms): 229 s on 16 vCPUs (AMD EPYC).", "vdW-DF2 relaxation (134 atoms): 4,443 s on 16 vCPUs (AMD EPYC).", "vdW-DF2 single point (134 atoms): 249 s on 16 vCPUs (AMD EPYC)."]}